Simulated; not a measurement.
{"formula": "BiMgF6", "space_group": "R-3", "property": "magnetic ground state among collinear orders", "method": {"name": "r²SCAN", "program": "dft", "known_error": "On insulators without a U in our tests, it told rightly whether a magnet has a net moment or is an antiferromagnet in 124 of 135, missed measured ordered moments by 0.4 μB on average, and gave an order to 9 of 22 that really have none. Its competing phases and elements may have used any of our builds. Put on one zero, their energies agreed within 0.13 meV per atom in nine of ten, but about one magnetic run in fifty ended in another state."}, "notes": ["The moments are spins alone, and a site's is that within a sphere whose radius is about 0.4 of its atom's shortest bond.", "The values leave out spin–orbit coupling."], "caution": "Some of these results are doubtful; see the notes after them.", "values": {"magnetic_order": "antiferromagnetic", "kind_of_order_is_decided_in_this_method": true, "net_moment_μB_per_formula_unit": 0.0, "site_moments_μB": {"Bi": [0.14, -0.14], "F": [0.11, -0.11]}, "list_of_orders": [{"order": "the ground state's order (spins opposed in none of the F–F pairs at 2.79 Å and all at 2.82 Å)", "energy_meV_per_magnetic_atom": -1.6}, {"order": "spins opposed in 2/3 of the F–F pairs at 2.79 Å and 2/3 at 2.82 Å", "energy_meV_per_magnetic_atom": -1.4}, {"order": "spins opposed in 2/3 of the F–F pairs at 2.79 Å and 1/3 at 2.82 Å", "energy_meV_per_magnetic_atom": -1.0}, {"order": "parallel spins", "energy_meV_per_magnetic_atom": 0}]}, "structure": {"cell": {"a": 5.236, "c": 14.4}, "sites": [["Bi", "3a", 0, 0, 0], ["Mg", "3b", 0, 0, 0.5], ["F", "18f", 0.0157, 0.3696, 0.247]], "relaxed_in": "r²SCAN", "starting_structure": "a calculated one from the Materials Project"}, "ground_state": {"method": "r²SCAN", "program": "dft", "energy_above_hull_meV_per_atom": 68}, "notes_on_the_results": {"notes": ["By their coarse meshes of k-points, the list's energies can be several meV off.", "Learned potentials relaxed some other structures of this formula and put them higher, and DFT didn't calculate them, so one may still be lower.", "Spins are parallel out to 2.79 Å, and opposed in all of the F–F pairs at 2.82 Å and in none at 3.01 Å. Each spin is spread over several atoms or lies between them. The spin density's absolute value adds up to 1.05 μB per formula unit, and the moments within atomic spheres, without their signs, to 0.82. The state that counts as parallel spins has a net moment of 1.00 μB per formula unit.", "This is the lowest state found from five collinear starts. The list's distances and energies, per Bi or F atom, are from rougher runs with fewer k-points, on the structure relaxed from parallel spins. With the full k-points, and relaxed only where that promised a gain, this state lies 1.6 meV per Bi or F atom below parallel spins. Relaxing this order promised next to no gain, so its structure is the one to which the parallel start relaxed. The list leaves out the starts that lost their opposed spins, or that were compared only on other k-points. In the list, the state at 0 is a metal.", "In r²SCAN, a gap as narrow as this crystal's is often half the real one, or less.", "By the formula's charges, its Bi has a partly filled s shell, so in the real crystal those ions may split into two valences, and have no moments. In our tests the lowest forms of BaBiO₃, SrBiO₃ and BiO₂ had two Bi sites and no moments."]}}